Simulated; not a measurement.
{"formula": "Hf2ON2", "space_group": "C2/c", "property": "orbital make-up of the electronic states", "method": {"name": "r²SCAN, with Löwdin's projections of the states", "program": "our DFT code", "known_error": "In our tests on 61 crystals, our DFT code and VASP agreed within 0.05 eV on a centre and 1 point on a share nine times in ten, but another choice of orbitals often changes a share by 10 to 60% of itself, and typically moves a centre by 0.1 eV, or by 0.3 for an early metal's d and 0.7 for a metal's p."}, "notes": ["Our DFT code projects the states on free atoms' orbitals, made orthogonal by Löwdin's method, and our own script averages over energy, so counts and shares are approximate.", "A shell's centre is the mean energy of the middle 80% of its filled states, over all its element's atoms, and its marks are the means around their 10% and 90% points. Its count includes its share of the bonds, so a formally empty shell has one too.", "What a shell has below the lowest energy that is counted, as in the 2s bands of N, O and F, is left out, so its count can be short.", "Energies are from the valence-band top, and states are counted down to −12 eV. A shell may have gaps between its marks, so its centre is a mean and needn't be a level. Weight in a distant band can pull a mark far out, and the centre too.", "The shares of the highest filled and the lowest empty state are means over any states that are degenerate with them. Those within 0.3 eV can differ, since a flatter band nearby can outweigh that state.", "The rest of the states lies in shells that aren't named, such as most elements' outer s, or in no orbital, as between the atoms. Most metals' empty p shells aren't projected on, so their neighbours' counts and shares take in part of that weight.", "These states are calculated without spin–orbit coupling, which would split Hf 5d.", "The remaining notes are on the crystal's structure and ground state.", "The gap in r²SCAN is typically 20 to 30% too narrow, by our tests."], "structure": {"cell": {"a": 9.471, "b": 5.442, "c": 14.57, "beta": 90.12}, "sites": [["Hf", "8f", 0.0016, 0.0052, 0.1427], ["Hf", "8f", 0.1761, 0.4987, 0.4759], ["Hf", "8f", 0.1772, 0.4952, 0.6902], ["O", "4e", 0, 0.6942, 0.25], ["O", "8f", 0.0109, 0.3484, 0.0821], ["N", "8f", 0.1478, 0.1492, 0.2485], ["N", "8f", 0.1613, 0.2031, 0.5821], ["N", "8f", 0.1867, 0.151, 0.9151]], "relaxed_in": "r²SCAN", "starting_structure": "a calculated one from the Materials Project"}, "values": {"filled_shells": {"Hf 5d": {"electrons_per_atom": 1.9, "centre_eV": -3.29, "lower_mark_eV": -5.1, "upper_mark_eV": -1.1}, "O 2p": {"electrons_per_atom": 5.0, "centre_eV": -3.93, "lower_mark_eV": -5.3, "upper_mark_eV": -1.6}, "N 2p": {"electrons_per_atom": 4.2, "centre_eV": -2.08, "lower_mark_eV": -4.2, "upper_mark_eV": -0.4}}, "shares_within_0.3_eV_of_the_valence_band_top_percent": {"N 2p": 84, "Hf 5d": 9, "O 2p": 3, "the rest": 4}, "shares_within_0.3_eV_of_the_conduction_band_bottom_percent": {"Hf 5d": 88, "N 2p": 6, "O 2p": 2, "the rest": 4}, "shares_of_the_highest_filled_state_percent": {"N 2p": 87, "Hf 5d": 7, "O 2p": 2, "the rest": 4}, "shares_of_the_lowest_empty_state_percent": {"Hf 5d": 91, "N 2p": 4, "O 2p": 1, "the rest": 4}}, "ground_state": {"method": "r²SCAN", "program": "our DFT code", "energy_above_hull_meV_per_atom": 76, "magnetic_order": "none"}, "notes_on_the_results": {"notes": ["The remaining notes are on the crystal's structure and ground state.", "The crystal lies 76 meV per atom above another structure of this formula, one from the Materials Project in space group P1."]}, "run_times": {"this_property": ["Our DFT code, r²SCAN single point with density of states (30 atoms, 108 k-points, 576-point k-mesh for the density of states): 3.5 min on 16 vCPUs (Intel Xeon)."]}}